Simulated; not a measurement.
{"material": "amorphous Cu₆₈N₃₂", "nominal_atomic_percent": {"Cu": 68.0, "N": 32.0}, "how_its_cells_were_made": "The learned potential PET-MAD-S 1.6 cooled 6 melts of about 100 atoms (starting temperature 1800 to 2300 K) at 40 to 50 K/ps, with its pressure corrected to DFT's, to 45% of their starting temperature, and then to 300 K in a few ps. VASP, in r²SCAN at one k-point, without spin, then relaxed each glass's atoms and volume at 0 K. Springs keep nitrogen atoms from pairing while a cell is hot, so a real melt might lose that nitrogen as gas. So fast a quench leaves more disorder than a real glass has, and the composition may really crystallise or unmix.", "cell": "Number 4 of 6. One cell's values scatter about the glass's.", "atoms_in_the_cell": {"Cu": 68, "N": 32}, "structure": {"method": "A learned potential's quench, relaxed in r²SCAN by VASP.", "cubic_cell_side_angstrom": 11.076, "positions_angstrom": {"Cu": [[0.54, 10.67, 7.98], [6.75, 4.19, 0.5], [6.89, 6.49, 1.51], [6.98, 9.92, 0.29], [8.19, 8.23, 8.63], [0.61, 1.83, 6.95], [7.51, 5.36, 4.18], [4.17, 10.33, 5.79], [3.89, 4.15, 7.82], [2.69, 5.07, 1.19], [5.59, 2.17, 10.31], [1.67, 9.63, 6.05], [9.1, 5.78, 10.55], [2.54, 8.24, 4.2], [10.34, 3.2, 3.46], [10.69, 8.67, 9.18], [4.76, 8.94, 7.94], [10.08, 8.82, 6.7], [0.76, 4.15, 6.09], [5.47, 4.59, 5.69], [4.64, 9.97, 10.54], [8.15, 4.85, 8.18], [0.29, 1.56, 10.29], [2.72, 3.43, 10.22], [6.18, 10.99, 8.84], [5.05, 4.62, 2.81], [1.29, 8.59, 11.06], [5.25, 0.47, 1.33], [9.26, 11.06, 8.46], [3.98, 10.14, 3.09], [8.68, 4.72, 2.04], [5.17, 1.3, 6.89], [9.5, 2.45, 8.05], [5.46, 8.51, 1.74], [8.82, 3.93, 5.64], [5.95, 7.75, 10.09], [7.33, 7.61, 5.4], [9.35, 3.21, 0.03], [9.81, 10.54, 10.94], [4.96, 7.13, 4.01], [2.45, 5.57, 3.69], [10.03, 6.38, 7.92], [5.29, 5.46, 9.32], [3.24, 6.93, 9.88], [11.06, 0.25, 3.48], [1.8, 5.43, 8.2], [3.89, 2.42, 2.72], [8.74, 8.12, 0.23], [2.44, 10.97, 10.42], [7.11, 9.97, 6.52], [5.91, 0.48, 4.22], [1.71, 1.95, 1.34], [7.72, 1.73, 6.27], [0.44, 5.68, 0.37], [10.36, 9.18, 1.84], [2.91, 7.51, 1.58], [1.04, 7.3, 6.25], [10.86, 5.65, 4.17], [0.1, 8.18, 4.0], [7.74, 1.08, 10.79], [10.37, 1.51, 1.53], [5.39, 6.68, 6.97], [1.95, 0.77, 4.91], [2.19, 8.96, 8.71], [1.8, 3.17, 3.71], [3.28, 2.69, 5.91], [6.26, 3.29, 8.09], [8.8, 10.33, 4.5]], "N": [[0.53, 1.92, 2.87], [10.25, 9.69, 3.59], [0.41, 5.68, 7.05], [8.49, 8.94, 5.81], [3.0, 9.11, 10.38], [4.61, 0.8, 2.99], [1.26, 6.77, 4.45], [4.8, 7.22, 8.7], [2.02, 6.6, 0.24], [3.18, 5.01, 9.36], [2.75, 10.17, 4.61], [9.99, 4.79, 0.72], [8.46, 6.47, 8.96], [0.74, 8.8, 7.51], [6.92, 8.08, 0.6], [6.08, 6.26, 5.19], [5.98, 0.36, 10.69], [8.07, 3.28, 7.23], [9.54, 1.34, 10.96], [1.5, 2.51, 5.5], [6.81, 4.83, 2.31], [10.48, 8.76, 0.01], [7.79, 9.98, 8.37], [7.46, 0.35, 5.12], [10.81, 1.2, 8.45], [6.09, 3.88, 9.89], [9.29, 4.65, 3.97], [4.0, 8.24, 2.87], [5.39, 10.54, 7.16], [3.23, 4.15, 2.73], [2.15, 1.72, 10.62], [4.93, 3.1, 6.61]]}}, "density": {"method": "The volume that VASP's r²SCAN gave after the learned potential's quench.", "known_error": "Against 31 measured amorphous metals it was 3% high on average, and its root-mean-square error in a change was 9%.", "g_per_cm3": 5.83}, "resistivity": {"method": "Calculated by the Kubo–Greenwood formula, in r²SCAN without spin, by our plane-wave PAW DFT code, at 500 eV on a shifted 3×3×3 mesh. The formula's delta function is broadened to a half-width of 0.1 eV at 1/e of its height. The conductivity is averaged over the axes. The structure is VASP's relaxed one, with no thermal motion, so the temperature enters only by the Fermi function. Spin–orbit coupling, localisation beyond the cell, and a real sample's impurities, voids and surfaces are left out.", "known_error": "It narrowly missed our bar on 93 measured amorphous metals with under 40% of Mn, Fe and Co. It was about 10% low on average, and the root-mean-square error of the logarithm was 26% (32% among films), against 53% for one constant. By a split made afterwards, the 71 that are based on transition metals give 21% against 28%, with 83% of clearly different pairs in the right order, where our bar is 85%. All ten that measure over 300 µΩ cm came out at 0.4 to 0.7 of that. Only one of the 93 held nitrogen, and none was a boride or phosphide of an early transition metal.", "at_300_k_microohm_cm": 428.0, "at_other_broadenings_microohm_cm": {"0.05 eV": 469.0, "0.2 eV": 430.0, "0.4 eV": 430.0}, "notes_on_the_results": {"cautions": ["The ten checked alloys that were calculated at over 200 µΩ cm came out at 0.5 to 1.4 of their measured values, and mostly too low."]}}, "density_of_states": {"method": "Our sums over the same levels, in r²SCAN without spin, by our plane-wave PAW DFT code, each broadened by exp(−x²/s²) with s = 0.15 eV, and counting both spins.", "known_error": "It wasn't checked against measurements. A measured Sommerfeld coefficient is larger than the bare one, by the electrons' coupling to vibrations and spins.", "at_the_fermi_level_per_ev_and_atom": 0.49}, "run_times": ["r²SCAN ground state and Kubo–Greenwood sums in our DFT code (100 atoms): 166 s on 16 vCPUs (AMD EPYC)."]}